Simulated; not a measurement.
{"formula": "NaGdRe4O16·4H2O", "space_group": "P-4n2", "property": "magnetic ground state among collinear orders", "method": {"name": "r²SCAN", "program": "dft", "known_error": "On compounds whose moments are Gd's in our tests, it told rightly whether a magnet has a net moment or is an antiferromagnet in 74 of 88, and gave a net moment to 14 of the 68 antiferromagnets. Its competing phases and elements may have used any of our builds. Put on one zero, their energies agreed within 0.13 meV per atom in nine of ten, but about one magnetic run in fifty ended in another state."}, "notes": ["The moments are spins alone, and a site's is that within a sphere whose radius is about 0.4 of its atom's shortest bond.", "The values with spin–orbit coupling rest on a further run, with no atom moved and the spins started along c. All the others leave it out.", "The gap in r²SCAN is typically 20 to 30% too narrow, by our tests."], "caution": "Some of these results are doubtful; see the notes after them.", "structure": {"cell": {"a": 12.476, "c": 5.731}, "sites": [["Na", "2a", 0, 0, 0], ["Gd", "2c", 0, 0.5, 0.25], ["Re", "8i", 0.0918, 0.2098, 0.4445], ["O", "8i", 0.0225, 0.141, 0.6562], ["O", "8i", 0.0511, 0.1699, 0.1696], ["O", "8i", 0.0591, 0.6463, 1.014], ["O", "8i", 0.0631, 0.3463, 0.4656], ["O", "8i", 0.1913, 0.7726, 0.5168], ["H", "8i", 0.0225, 0.7151, 0.0175], ["H", "8i", 0.1352, 0.6618, -0.0074]], "relaxed_in": "r²SCAN", "starting_structure": "a measured one from the Crystallography Open Database"}, "values": {"magnetic_order": "ferromagnetic", "kind_of_order_is_decided_in_this_method": false, "net_moment_μB_per_formula_unit": 7.0, "magnetisation_T": 0.18, "site_moments_μB": {"Gd": 6.9}, "with_spin_orbit": {"sizes_of_spin_moments_μB": {"Gd": 6.87}, "net_spin_moment_μB_per_formula_unit": 6.97}, "without_it_on_the_same_k_points": {"sizes_of_spin_moments_μB": {"Gd": 6.9}, "net_spin_moment_μB_per_formula_unit": 7.0}}, "ground_state": {"method": "r²SCAN", "program": "dft", "energy_above_hull_meV_per_atom": 4}, "notes_on_the_results": {"notes": ["The lowest orders that were compared lie within 1 meV per magnetic atom of each other, so in this method the crystal would order only below about 10 K, if at all, unless other pairs of spins couple more strongly.", "The crystal's relaxation moved far from the starting structure.", "The magnetic order is undecided, since the lowest states are too close to rank with confidence. One of them has opposed spins and no net moment, and the values are for another.", "This is the lowest state found from four collinear starts. With the full k-points, and relaxed only where that promised a gain, the best other state, in which the share of Gd–Gd pairs that are opposed is none at 5.73 Å and all at 9.28 Å, lies within 0.1 meV per Gd of it."]}}